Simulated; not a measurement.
{"formula": "Zr10Ir3Pt3", "space_group": "P-62m", "property": "relaxed structure and formation energy", "method": {"name": "r²SCAN", "program": "dft", "known_error": "On alloys and other crystals with few anions or none in our tests, it missed measured formation enthalpies by 0.05 eV per atom and volumes by 1.5% on average. Its competing phases and elements may have used any of our builds. Put on one zero, their energies agreed within 0.13 meV per atom in nine of ten, but about one magnetic run in fifty ended in another state."}, "notes": ["A learned potential took the relaxation's first steps, and DFT finished it. No distortion of lower symmetry was looked for, except any that an order of spins or orbitals brings, so the crystal may be unstable against one.", "The values with spin–orbit coupling rest on a further run, with no atom moved. All the others leave it out.", "The hull is built from a list of measured and predicted phases of these elements, in the same method. Most of those were relaxed by a learned potential and then loosely by DFT, which in a few left the potential's cell as it was.", "In our tests the cohesive energies of 22 transition metals missed by 0.4 eV per atom on average, and a compound carries its elements' errors in proportion.", "The states at the Fermi level are averaged over about 0.1 eV.", "A label such as Zr1 counts that element's sites, in the structure's order.", "The formation energy is relative to ω-Zr (lower in r²SCAN than its usual form), fcc Ir and fcc Pt.", "Our list of phases has no other structure of this formula, so none was compared.", "The relaxed crystal is itself among the listed phases, one from the Materials Project."], "values": {"formation_energy_eV_per_atom": -0.857, "energy_above_hull_meV_per_atom": 29, "cohesive_energy_eV_per_atom": 6.81, "band_gap_eV": 0.0, "states_at_fermi_level_per_eV_per_atom": 0.94, "unenhanced_sommerfeld_coefficient_mJ_per_K2_per_mol_of_atoms": 2.22, "density_g_per_cm3": 10.99, "volume_Å3_per_atom": 19.59, "magnetic_order": "none", "formation_energy_with_spin_orbit_eV_per_atom": -0.865, "band_gap_with_spin_orbit_eV": 0.0, "states_at_fermi_level_with_spin_orbit_per_eV_per_atom": 0.9, "dimensions_of_bonding": 3, "is_polar": false, "nearest_neighbours_Å": {"Zr–Zr": 2.68, "Zr–Ir": 2.81, "Zr–Pt": 2.84}, "neighbours": {"Zr1": "3 Ir (2 at 2.81 and 1 at 2.95 Å), 2 Pt at 3.00 Å and 10 Zr (4 at 3.37 and 6 at 3.43 Å)", "Zr2": "3 Pt (2 at 2.84 and 1 at 2.91 Å), 2 Ir at 2.98 Å and 10 Zr (4 at 3.37, 4 at 3.43 and 2 at 3.46 Å)", "Zr3": "8 Zr (1 at 2.68, 1 at 2.76 and 6 at 3.43 Å), 3 Ir at 2.84 Å and 3 Pt at 2.85 Å", "Ir": "9 Zr at 2.81 to 2.98 Å and 2 Pt at 3.20 Å", "Pt": "9 Zr at 2.84 to 3.00 Å and 2 Ir at 3.20 Å"}, "lowest_mixture_of_other_formulas": [{"formula": "Zr2Ir", "space_group": "Pnma", "share_of_atoms": 0.562, "formation_energy_eV_per_atom": -0.765, "structure_is_from": "Alexandria"}, {"formula": "ZrPt", "space_group": "Cmcm", "share_of_atoms": 0.25, "formation_energy_eV_per_atom": -1.207, "structure_is_from": "the Materials Project"}, {"formula": "Zr2Pt", "space_group": "I4/mcm", "share_of_atoms": 0.188, "formation_energy_eV_per_atom": -0.825, "structure_is_by_analogy": true}], "energy_above_that_mixture_meV_per_atom": 29}, "structure": {"cell": {"a": 8.156, "c": 5.441}, "sites": [["Zr", "3f", 0.2431, 0, 0], ["Zr", "3g", 0.7549, 0, 0.5], ["Zr", "4h", "1/3", "2/3", 0.2466], ["Ir", "3f", 0.6049, 0, 0], ["Pt", "3g", 0.3979, 0, 0.5]], "relaxed_in": "r²SCAN", "before_relaxation": {"source": "a calculated one from the Materials Project", "space_group": "P-62m", "cell": {"a": 8.188, "c": 5.515}, "sites": [["Zr", "3f", 0.2451, 0, 0], ["Zr", "3g", 0.7532, 0, 0.5], ["Zr", "4h", "1/3", "2/3", 0.2471], ["Ir", "3f", 0.608, 0, 0], ["Pt", "3g", 0.394, 0, 0.5]]}}, "notes_on_the_results": {"notes": ["No lower state came from starting with parallel or opposed spins."]}, "run_times": {"relaxation_and_ground_state": ["The learned potential PET-MAD, first guess at the structure, which DFT may not use (16 atoms): 9 s on 4 vCPUs (Intel Xeon).", "r²SCAN single point, 20 runs (16 atoms): from 18 s (175 k-points, light settings) to 97 s (175 k-points, spin-polarised, light settings) on 4 vCPUs, summing to 15 min.", "r²SCAN relaxation (16 atoms, 175 k-points, 5 steps): 34 s on 4 vCPUs (Intel Xeon 6975P-C).", "r²SCAN single point with band energies (16 atoms, 175 k-points, bands at 78 k-points): 53 s on 4 vCPUs (AMD EPYC).", "r²SCAN single point with density of states (16 atoms, 96 k-points, 768-point k-mesh for the density of states): 46 s on 4 vCPUs (Intel Xeon 6975P-C).", "r²SCAN+SOC single point with density of states (16 atoms, 96 k-points, 768-point k-mesh for the density of states): 2.6 min on 4 vCPUs (AMD EPYC 9R45).", "Together these used 78 vCPU-minutes."]}}